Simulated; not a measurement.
{"formula": "HfFe2", "space_group": "P6_3/mmc", "property": "optical response and colour of a metal", "method": {"name": "r²SCAN", "program": "dft", "known_error": "In our tests on 21 metals, its reflectance near 633 nm missed the measured one by 4 percentage points in the median, but by 19 to 28 in copper, TiN and AuAl₂, and in an earlier test by 38 in VN."}, "notes": ["The spectrum is that of independent particles, without local fields or spin–orbit coupling. The free electrons' damping isn't calculated, but taken as 0.1 eV. The transitions between bands are smeared by 0.1 eV, and their lifetimes, which would smooth peaks and dips, are left out.", "A reflectance is a flat surface's at normal incidence, and the colour is that of its mirror reflection in daylight. They and ε are means over polarisations. The film is free-standing and has that mean ε, and the sunlight is AM1.5G. The sphere is far smaller than the wavelength, and a value for a range is a mean over photon energy.", "These are the figures of the magnetic order that is given, and can change much with that order. The plasma energy and colour can be far off if the moments are false.", "The lowest plasmon is taken as the first energy at which ε₁ rises through zero with an ε₂ under 2, or under 5 if that zero is sharp. The strongest peak of energy loss can lie far higher. Over 8 eV ε₁ often grazes zero, so the plasmon can be many eV wide, and another zero could have counted. Its energy hasn't been tested against measurement.", "The remaining notes are on the crystal's structure and ground state.", "r²SCAN puts the magnetic metals Cr, Fe and Co too low in energy beside many of their compounds, so one that has been made can seem unstable, most of all where that element is among its competing phases.", "r²SCAN can give a metal moments that are too large, or that the real one lacks, and can choose the wrong order."], "structure": {"cell": {"a": 4.983, "c": 8.105}, "sites": [["Hf", "4f", "1/3", "2/3", 0.0614], ["Fe", "2a", 0, 0, 0], ["Fe", "6h", 0.8323, 0.6646, 0.25]], "relaxed_in": "r²SCAN", "starting_structure": "a calculated one from the Materials Project"}, "values": {"unscreened_plasma_energy_of_free_electrons_eV": 3.22, "least_unscreened_plasma_energy_over_polarisations_eV": 2.86, "polarisation_of_plasmon_and_onset": "along c", "lowest_plasmon_eV": 9.51, "interband_onset_eV": null, "reflectance_percent": {"450 nm": 54, "550 nm": 60, "633 nm": 59, "650 nm": 59}, "permittivity_at_633_nm": {"ε1": 3.4, "ε2": 31}, "interband_ε2": {"0.5 eV": 30, "0.75 eV": 47, "1 eV": 37, "1.25 eV": 33, "1.5 eV": 34, "2 eV": 30, "3 eV": 17, "5 eV": 7.5}, "colour_CIELAB": {"L*": 82, "a*": -3, "b*": 4, "C*": 5}, "sunlight_absorbed_by_an_opaque_piece_percent": 41, "daylight_through_a_10_nm_film_percent": 15, "width_of_hyperbolic_range_eV": 0.0, "absorption_of_a_small_sphere_in_water_um2_per_um3": {"400 to 700 nm": 12, "700 to 1350 nm": 3.7}, "mean_interband_ε2_from_800_to_2500_nm": 38}, "ground_state": {"method": "r²SCAN", "program": "dft", "energy_above_hull_meV_per_atom": 12, "magnetic_order": "ferrimagnetic"}, "notes_on_the_results": {"notes": ["The free electrons' plasma energy is 3.22 eV (2.9 across c and 3.9 along c). The plasmon is given for light polarised along c, where the crystal conducts best. That polarisation's ε₁ first rises through zero at 0.53 eV, but with an ε₂ of 30 that is too damped to count as a plasmon. The lowest zero that is sharp, or has little loss, is the plasmon at 9.51 eV.", "Up to 8 eV, the mean ε₂ of the transitions between bands has a local peak of 50 at 0.8 eV. For light polarised along c, the ε₂ of the transitions between bands is already over 1 at 0.3 eV, the lowest energy that is looked at, so no onset is given. A clear window, in which it stays under 1 just above the plasmon, is looked for only where the plasmon lies under 5 eV.", "At 633 nm, depending on the polarisation, it reflects 60% across c and 57% along c, a contrast of 3 points.", "The absorption of a small sphere of it in water has no strong, clear peak between 0.5 and 5 eV, but rises to 71 μm² per μm³ by 5 eV. The sphere's plasmon needs ε₁ near −3.5 and a small ε₂.", "From 2.09 eV to 2.25 eV, ε₁ is negative for one polarisation and positive for another, and that is the widest of several such stretches. But to count as hyperbolic it has to be larger in size than ε₂ in both, and no such range is 0.05 eV wide. Within that stretch it comes nearest at 2.19 eV, where ε is −2.4 + 28i across c and 2.7 + 31i along c.", "The remaining notes are on the crystal's structure and ground state.", "The crystal lies 12 meV per atom above another structure of this formula, one from the Materials Project in space group Fd-3m."]}, "run_times": {"this_property": ["r²SCAN single point with independent-particle optics (12 atoms, 600 k-points, 114 empty bands, spin-polarised): 42 min on 16 vCPUs (AMD EPYC)."]}}